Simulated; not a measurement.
{"formula": "OsBrCl6", "space_group": "C2/c", "property": "magnetic ordering temperature, exchange couplings and magnons", "method": {"name": "r²SCAN+rVV10 fit to collinear orders' energies, with a classical Monte Carlo", "program": "The DFT code and UppASD 6.0.2", "known_error": "On insulators in our tests, it came within a quarter of the measured ordering temperature for 8 of 17, and was mostly too high."}, "notes": ["The couplings are from the energies of collinear orders, with the relaxed crystal held. 14 runs were made, in cells of up to 32 atoms. The k-meshes have 24 to 48 points.", "The magnons are from linear spin-wave theory without anisotropy.", "The Curie–Weiss temperature is much rougher than an ordering temperature, and can have the wrong sign where couplings compete.", "A coupling's neighbours are the number of such pairs that an atom of its first site has, on average.", "With the same couplings, quantum spins S would have mean-field and Curie–Weiss temperatures (S + 1)/S times as large as these classical ones.", "The values leave out spin–orbit coupling.", "The remaining notes are on the crystal's structure and ground state.", "Without a U, the gap in r²SCAN+rVV10 of a compound with moments on an open d shell can be several times too narrow.", "The magnetic orders were compared without spin–orbit coupling, which is strong on Os, and can change which is lowest.", "r²SCAN+rVV10 can choose the wrong magnetic order, or give one to a crystal that really has none."], "values": {"neel_temperature_K": 38, "mean_field_temperature_K": 54, "curie_weiss_temperature_K": -58, "model_keeps_the_order": true, "magnon_bandwidth_meV": 9.6, "fastest_magnon_speed_km_per_s": 7.1, "slowest_magnon_speed_km_per_s": 3.4, "mean_spins_with_what_they_induce_μB": {"Os": 3.0}, "chief_couplings": [{"pair": "Os–Os", "distance_Å": 6.42, "neighbours": 2, "spins": "opposed", "J_meV": -2.42}, {"pair": "Os–Os", "distance_Å": 6.69, "neighbours": 2, "spins": "opposed", "J_meV": -3.19}, {"pair": "Os–Os", "distance_Å": 6.69, "neighbours": 2, "spins": "opposed", "J_meV": -1.49}, {"pair": "Os–Os", "distance_Å": 6.86, "neighbours": 4, "spins": "parallel", "J_meV": -0.15}, {"pair": "Os–Os", "distance_Å": 7.69, "neighbours": 2, "spins": "opposed", "J_meV": -0.13}]}, "structure": {"cell": {"a": 9.77, "b": 9.129, "c": 10.252, "beta": 100.31}, "sites": [["Os", "4c", 0.25, 0.25, 0], ["Br", "4e", 0, 0.5092, 0.25], ["Cl", "8f", 0.0354, 0.1869, 0.0407], ["Cl", "8f", 0.172, 0.4919, 0.9488], ["Cl", "8f", 0.1855, 0.1758, 0.7863]], "relaxed_in": "r²SCAN+rVV10", "starting_structure": "a calculated one from the Alexandria database"}, "ground_state": {"method": "r²SCAN+rVV10", "program": "dft", "energy_above_hull_meV_per_atom": 39, "magnetic_order": "antiferromagnetic"}, "notes_on_the_results": {"notes": ["They are fitted to E = −Σ J e·e over pairs of unit vectors, so a positive J favours parallel spins. There are 6 couplings, out to 9.1 Å, which take in those of longer bonds. Of the couplings, 1 is too small to tell from none, and taken as none. The fit misses the energies by 0.03 meV per spin, where those energies span 14 meV per spin.", "All of one atom's couplings add up to: Os +13.9 meV. In such a sum each counts as positive where it favours this order. In the model, parallel spins lie 14 meV per spin above this order, with the structure held.", "In the model this order is stable against every small turn, so no spiral, canting or other order lies lower."]}, "run_times": {"this_property": ["r²SCAN+rVV10 single point, 14 runs (spin-polarised): from 6 s (16 atoms, 48 k-points) to 35 s (32 atoms, 30 k-points) on 16 vCPUs, summing to 4.2 min.", "UppASD, classical Heisenberg Monte Carlo temperature scan with the model's ground state and spin waves (4 spins and 24 couplings per cell, supercells of some thousands of spins): 17 s on 16 vCPUs (AMD EPYC).", "Together these used 73 vCPU-minutes."]}}